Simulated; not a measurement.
{"formula": "Cu2HgSnSe4", "space_group": "I-42m", "property": "vacancy", "of": {"defect": "Hg vacancy", "charge": 0}, "method": {"name": "r²SCAN supercell, relaxed in a fixed cell", "program": "dft", "known_error": "In 25 pure metals the vacancy's energy was 0.3 eV from the measured one on average and up to 1.1 eV off; no alloy or metallic compound was checked, and of magnetic compounds only two oxides, whose O vacancies were 0.3 and 0.9 eV too high."}, "notes": ["It is in a supercell of 48 atoms that repeats every 10.9 Å.", "In the compound the chemical potential of Hg is at most its element's, and wherever it is lower, the vacancy costs less by as much.", "The values leave out spin–orbit coupling.", "The remaining notes are on the crystal's structure and ground state.", "r²SCAN puts Cu's and Ag's filled d levels too high, so such a compound's gap is typically 0.6 to 1.1 eV too narrow, and can close."], "caution": "Some of these results are doubtful; see the notes after them.", "values": {"formation_energy_with_its_atom_put_in_its_element_eV": 0.88, "the_same_with_no_atom_moved_eV": 1.24, "element_as": "solid Hg (space group R-3m)", "change_of_net_moment_muB": 0.0}, "structure": {"cell": {"a": 5.864, "c": 11.482}, "sites": [["Cu", "4d", 0, 0.5, 0.25], ["Hg", "2a", 0, 0, 0], ["Sn", "2b", 0, 0, 0.5], ["Se", "8i", 0.2425, 0.2425, 0.3582]], "relaxed_in": "r²SCAN", "starting_structure": "a measured one from the Crystallography Open Database"}, "ground_state": {"method": "r²SCAN", "program": "dft", "energy_above_hull_meV_per_atom": 0, "magnetic_order": "none"}, "notes_on_the_results": {"notes": ["Relaxing moves the nearest atoms: 4 Se by 0.22 Å inwards on average.", "The defect shifts the Fermi level of so small a cell, so the energy can lie 0.5 eV above a lone defect's.", "A learned potential (PET-OMat) gave DFT its first guess, and found no other low minimum by pushing the atoms around this vacancy."]}, "run_times": {"this_property": ["The learned potential PET-OMat, relaxations of a supercell with a vacancy (47 atoms, 1 defect position): 20 s on 16 vCPUs (AMD EPYC).", "r²SCAN relaxation in a fixed cell, 2 runs (18 k-points, 5 steps): 1.7 min (47 atoms) and 1.9 min (48 atoms) on 16 vCPUs (AMD EPYC).", "r²SCAN single point, 5 runs: from 58 s (47 atoms, 18 k-points) to 8.2 min (47 atoms, 140 k-points) on 16 vCPUs (AMD EPYC), summing to 14 min.", "r²SCAN single point (8 atoms, 108 k-points): 49 s on 4 vCPUs (AMD EPYC).", "Together these used 5.0 vCPU-hours.", "Its runs, timed or not, include those on the perfect crystal, but not any shared ones behind its element's energy."]}}